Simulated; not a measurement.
{"formula": "LiBe2AlTe4", "space_group": "I-42m", "property": "effective masses", "method": {"name": "r²SCAN+rVV10 without spin–orbit coupling or phonons, as the bare bands' conductivity masses, averaged over each edge's carriers at 300 K", "program": "The DFT code and BoltzTraP2 26.3.1", "known_error": "In our tests against HSE06 with spin–orbit coupling, r²SCAN's mean masses were 8% off for the electrons of 12 semiconductors and 13% off for the holes of nine, which were mostly too light."}, "notes": ["A carrier's mass is the harmonic mean over directions.", "The distance to the next band is the least at one k-point, among the states within 0.1 eV of the edge.", "Spin–orbit coupling on its heavy atoms can change the masses markedly.", "Spin–orbit coupling splits a degenerate valence top, and can make the holes' density-of-states mass lighter.", "Coordinates of k are in the reciprocal axes of the conventional cell.", "The remaining notes are on the crystal's structure and ground state.", "The gap in r²SCAN+rVV10 is typically 20 to 30% too narrow, by our tests.", "With spin–orbit coupling a gap in r²SCAN+rVV10 is usually too narrow, so it needn't be nearer the real one than the gap without."], "values": {"electron_mass_mₑ": 0.51, "electron_masses_by_direction_mₑ": {"in the ab plane": 0.55, "along c": 0.45}, "electron_density_of_states_mass_mₑ": 1.1, "effective_density_of_conduction_states_at_300_K_per_cm3": 2.7e+19, "conduction_bottom_at": "zone-boundary point k = (0, 0, 1)", "distance_to_the_next_conduction_band_eV": 0.0, "hole_mass_mₑ": 0.56, "hole_masses_by_direction_mₑ": {"in the ab plane": 0.52, "along c": 0.66}, "hole_density_of_states_mass_mₑ": 1.4, "effective_density_of_valence_states_at_300_K_per_cm3": 4.2e+19, "valence_top_at": "Γ", "distance_to_the_next_valence_band_eV": 0.0}, "structure": {"cell": {"a": 5.872, "c": 11.86}, "sites": [["Li", "2a", 0, 0, 0], ["Be", "4d", 0, 0.5, 0.25], ["Al", "2b", 0, 0, 0.5], ["Te", "8i", 0.2486, 0.2486, 0.3643]], "relaxed_in": "r²SCAN+rVV10", "starting_structure": "a calculated one from the Alexandria database"}, "ground_state": {"method": "r²SCAN+rVV10", "program": "dft", "energy_above_hull_meV_per_atom": 41, "magnetic_order": "none"}, "notes_on_the_results": {"notes": ["Two bands meet at the valence top, to within 5 meV."]}, "run_times": {"this_property": ["r²SCAN+rVV10 single point with band energies (8 atoms, 75 k-points, bands at 30 k-points): 14 s on 4 vCPUs (Intel Xeon).", "r²SCAN+rVV10 single point with band energies, 5 runs (8 atoms, 75 k-points): from 13 s (bands at 255 k-points) to 17 s (bands at 252 k-points) on 16 vCPUs (Intel Xeon), summing to 76 s.", "BoltzTraP2, band interpolation and Boltzmann transport (8 atoms, 6 bands, 659 irreducible k-points): 13 s on 4 vCPUs (AMD EPYC).", "Together these used 22 vCPU-minutes."]}}